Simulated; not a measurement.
{"step": "AlH3Cl* → AlH2Cl* + H*", "face": "Mo(110)", "about": "Part of a network of reactions for the thermal atomic layer deposition of Mo on itself. The slab was cut from the crystal at rev-vdW-DF2's lattice (a = 3.149 Å), and is 6.7 Å thick, with its lowest 50% of atoms held. In rev-vdW-DF2's tests of this slab with Cl, CO and an adatom, a finer k-mesh than the energies' moved an energy of adsorption by up to 0.03 eV (1.5%), a wider cell (where the site was the same) by 0.02 eV (0.8%), and more held layers by 0.02 eV (0.9%), where the percentages are of those energies' mean size. ", "method": "Plane-wave PAW DFT in our DFT code. rev-vdW-DF2 made the structures and vibrations, from starts that learned potentials proposed, and r²SCAN+rVV10, optB88-vdW and RPBE are single points on those structures. optB88-vdW is close kin to rev-vdW-DF2, so their agreement shows little, and RPBE has no dispersion, so it binds large fragments too weakly. A star marks what is adsorbed. Each fragment is alone in its cell on a clean face, where a film that grows is crowded and rough. Energies are electronic, with no zero-point energy unless they say so. The slab is Mo64, with its lowest 32 atoms held, in a cell of 1.12 nm² by 25 Å, with a dipole correction. Its k-mesh is 2×2 shifted for structures and 3×3 for energies, which are extrapolated from a Gaussian smearing of 0.2 eV. Each energy had a search for lower electronic states. rev-vdW-DF2's also tested for a magnet, and the other methods have spin only where it found one. Wavenumbers are with the slab held still, so by the reduced mass the stretch of a bond to one of its atoms is too low, by up to about half where that atom is much the lighter. Reactants and products are each at their lowest found, and apart, from runs that aren't among those timed here. Atoms count as bonded within 1.22 times the sum of their covalent radii plus 0.1 Å, and hollows of different stacking aren't told apart.", "search": "The learned potential PET-MAD began 54 scans and 120 guesses with the bonds half made, and refined the lowest, which it also tried at 72 other places. Another learned potential climbed from 32 copies of the lowest tops. A second search began from a low pose of AlH3Cl* that DFT had relaxed. DFT tried 3 of the lowest paths, and a lower one may exist. Moves between sites and conformers are taken to be faster than the step. One calculator jumped between all these structures, which is the likely cause of any warning on its trajectory's energy. This is a second and harder search, whose top is given in place of the first one's.", "known_errors": ["Against 15 barriers of small molecules on Ru, Rh, Ir and NiAl, derived from measurements (three are those of functionals that match molecular beams, one of them RPBE), the mean absolute error was 0.41 eV (46% of the mean size) in rev-vdW-DF2, 0.50 (55%) in r²SCAN+rVV10, 0.35 (39%) in optB88-vdW and 0.16 (18%) in RPBE. On average rev-vdW-DF2 put the 7 from the gas 0.56 eV (77%) too low, the 5 splittings on the surface 0.29 eV (31%) too low and the 3 recombinations 0.28 eV (22%) too high. In rev-vdW-DF2, 29 differences between them of over 0.2 eV (0.87 on average) were 58% off, and 86% had the right sign. So rev-vdW-DF2 missed our pass mark (0.2 eV and 25%, with differences under 50% off and 85% right in sign). RPBE met it. Trends between faces are barely tested. No measured case had a halogen, a precursor or a large ligand, or was on Mo or a silicide.", "In all 26 whole reactions that were checked against tabulated enthalpies (of metal halides, carbonyls and RuO₄), all four methods put the way from the gaseous precursor to the film too far uphill, by a mean 1.6 to 1.9 eV a molecule (47% to 57% of the mean size). Their spread doesn't show this error, and how it's shared among the steps is unknown.", "A random 162 steps were searched again on PET-MAD alone, about three times as hard and from another seed. In rev-vdW-DF2 its top was over 0.1 eV lower (about 14% of a typical barrier) in 24, and that much higher in 11. Only 10 of the lower ones were converged saddles that lead to the products, and those were at most 0.5 eV lower.", "As a test of the program alone, VASP made r²SCAN+rVV10 single points on the same structures for 1099 steps of smaller fragments without spin. Its barriers differed from our DFT code's by a mean 0.004 eV (0.6% of their mean size), and by at most 0.03."], "outcome": "In DFT a rough band between a minimum of the reactants and one of the products showed no saddle above both, so the top is the highest minimum on it.", "top_above_the_reactants_eV": {"rev-vdW-DF2": 0.04, "r²SCAN+rVV10": 0.05, "optB88-vdW": 0.03, "RPBE": 0.26, "range": "0.23 eV, of values near zero (0.02 eV without RPBE)"}, "reaction_energy_eV": {"rev-vdW-DF2": -0.53, "r²SCAN+rVV10": -0.57, "optB88-vdW": -0.53, "RPBE": -0.54, "range": "0.04 eV, 7% of their mean size (0.04 eV without RPBE)", "signs": "agree"}, "rates": {"about": "By transition-state theory, at kT/h over the highest in free energy of the top and the two sides, with no tunnelling, diffusion or count of equivalent paths. Where two fragments meet, a constant is per site, and is to be multiplied by both coverages. The adsorbate's atoms vibrate harmonically on a rigid slab, with imaginary modes and those under 50 cm⁻¹ raised to that, which understates the entropy of what is loosely bound.", "°C": [200, 300, 400], "forward": {"rev-vdW-DF2_zero_point_change_to_the_top_eV": 0.01, "rev-vdW-DF2_prefactor_over_the_top_at_300_°C_per_s": "3.2e+12", "log10_rate_constant_per_s": {"rev-vdW-DF2": [11.9, 12.1, 12.2], "r²SCAN+rVV10": [11.8, 12.0, 12.1], "optB88-vdW": [12.0, 12.1, 12.2], "RPBE": [9.5, 10.1, 10.5], "range": [2.5, 2.0, 1.7], "range_without_RPBE": [0.2, 0.1, 0.1]}}, "backward": {"rev-vdW-DF2_zero_point_change_to_the_top_eV": 0.03, "rev-vdW-DF2_prefactor_over_the_top_at_300_°C_per_s": "2.6e+12", "log10_rate_constant_per_s": {"rev-vdW-DF2": [6.0, 7.2, 8.0], "r²SCAN+rVV10": [5.5, 6.7, 7.6], "optB88-vdW": [6.1, 7.3, 8.1], "RPBE": [3.5, 5.1, 6.2], "range": [2.6, 2.2, 1.9], "range_without_RPBE": [0.6, 0.6, 0.5]}}}, "in_rev-vdW-DF2": {"apart": {"AlH3Cl*": "Al to 3 Mo; H to 1 Mo (×2); H to 3 Mo", "AlH2Cl*": "Al to 3 Mo; H to 1 Mo (×2)", "H*": "H to 3 Mo"}, "along_the_path": {"before": {"eV_against_the_top_on_the_structures_mesh": 0.0, "parting_Al1–H4_Å": 1.78, "bonded": "Al to 4 Mo; Cl to 1 Mo; H to 1 Mo (×3)"}, "top": {"eV_against_the_top_on_the_structures_mesh": 0.0, "parting_Al1–H4_Å": 1.78, "bonded": "Al to 4 Mo; Cl to 1 Mo; H to 1 Mo (×3)"}, "after": {"eV_against_the_top_on_the_structures_mesh": -0.45, "parting_Al1–H4_Å": 2.38, "bonded": "Al to 3 Mo; H to 1 Mo (×2); H to 3 Mo"}}, "at_the_top": {"bonds_to_the_slab_Å": {"Al1–Mo(s)": [2.58, 2.59, 2.82, 3.02], "Cl2–Mo(s)": [2.72], "H3–Mo(s)": [1.84], "H4–Mo(s)": [1.84], "H5–Mo(s)": [1.91]}, "own_bonds_Å": {"Al1–Cl2": 2.25, "Al1–H3": 1.78, "Al1–H4": 1.78, "Al1–H5": 1.8}, "bader_charge_e": -0.57, "bader_charges_e": {"Al1": 1.96, "Cl2": -0.76, "H3": -0.58, "H4": -0.58, "H5": -0.61}, "work_function_eV": {"clean": 4.84, "with_it": 4.7}, "d_band_centre_of_the_bonded_atoms_when_clean_eV": -0.21, "largest_move_of_a_slab_atom_Å": 0.14, "wavenumbers_cm-1": "76 87 133 239 282 376 461 505 639 994 1087 1101 1172 1406 1422", "structure_Å": "Al1 0.00 0.00 1.96; Cl2 1.70 -1.20 2.83; H3 1.06 1.43 1.81; H4 -0.99 -1.48 1.81; H5 -1.47 1.04 2.01; Mo(s) -0.85 -1.43 -0.03; Mo(s) -1.75 1.24 0.13; Mo(s) 1.96 -1.39 0.13; Mo(s) 1.06 1.27 -0.03"}}, "doubts": ["Some of these results are doubtful; see the notes after them."], "notes_on_the_results": {"doubts": ["AlH3Cl* is 0.12 eV higher in rev-vdW-DF2 in the lowest pose found with no bond past the usual limit."]}, "run_times": ["a search for a fragment's poses with the learned potential PET-MAD (69 atoms): 361 s on 16 vCPUs (AMD EPYC).", "a search for a step's saddles with the learned potential PET-MAD, 2 runs (69 atoms): 865 to 1,102 s each on 16 vCPUs (AMD EPYC, Intel Xeon).", "rev-vdW-DF2 search for a saddle and its ends in our DFT code, with the learned potential PET-MAD choosing the steps, 3 runs (69 atoms): 152 to 1,803 s each on 16 vCPUs (AMD EPYC, Intel Xeon).", "rev-vdW-DF2 relaxation of a slab in our DFT code (64 atoms): 29 s on 16 vCPUs (AMD EPYC).", "rev-vdW-DF2 single point on a slab in our DFT code, with a search for lower electronic states, 3 runs (64 to 69 atoms): 20 to 281 s each on 16 vCPUs (AMD EPYC).", "r²SCAN+rVV10 single point on a slab in our DFT code, with a search for lower electronic states, 2 runs (64 to 69 atoms): 166 to 261 s each on 16 vCPUs (AMD EPYC, Intel Xeon).", "optB88-vdW single point on a slab in our DFT code, with a search for lower electronic states, 2 runs (64 to 69 atoms): 41 to 61 s each on 16 vCPUs (AMD EPYC).", "RPBE single point on a slab in our DFT code, with a search for lower electronic states, 2 runs (64 to 69 atoms): 36 to 45 s each on 16 vCPUs (AMD EPYC).", "searches for saddles and their ends with a learned potential, and not DFT (69 atoms): 17 s on one shared H100.", "rev-vdW-DF2 force constants of an adsorbate by finite differences in our DFT code (69 atoms): 459 s on 16 vCPUs (AMD EPYC)."]}